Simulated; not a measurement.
{"formula": "ZnAlAsS", "space_group": "R3m", "property": "core-level binding energy in X-ray photoemission", "of": {"line": "Zn 2p3/2"}, "method": {"name": "HSE06 without the valence electrons' spin–orbit coupling, with a core electron taken out of one atom in a supercell of 64 atoms, and the valence electrons relaxed (ΔSCF)", "program": "dft", "known_error": "In our tests without moments, this calculation in HSE06 put 15 measured lines of elements past Ti too low by 0.4 to 2.8 eV, so only differences between one element's crystals should be set against measurements."}, "notes": ["The hole leaves the supercell charged. The DFT code adds 0.27 eV for its periodic images, with the electrons' permittivity of 6.7 to 6.8 that it gives in r²SCAN.", "Counted from the valence band's top, an energy tells as much of that top as of the atom's charge, and a spectrum that is counted from the Fermi level would lie higher.", "The energies are the calculation's own, with no measured line to set their scale. In the supercell, the DFT code's search for a lower state of the electrons was off. Satellites, vibrations and surfaces are left out.", "The remaining notes are on the crystal's structure and ground state.", "The gap in r²SCAN is typically 20 to 30% too narrow, by our tests."], "values": {"binding_energy_from_the_valence_band_top_eV": 1018.75, "counted_from": "the valence band's top"}, "structure": {"cell": {"a": 3.932, "c": 19.068}, "sites": [["Zn", "3a", 0, 0, 0], ["Al", "3a", 0, 0, 0.4972], ["As", "3a", 0, 0, 0.8733], ["S", "3a", 0, 0, 0.3762]], "relaxed_in": "r²SCAN", "starting_structure": "a calculated one from the Alexandria database"}, "ground_state": {"method": "r²SCAN", "program": "dft", "energy_above_hull_meV_per_atom": 3, "magnetic_order": "none"}, "notes_on_the_results": {"notes": ["The same calculation in plain r²SCAN gives 1024.30 eV. Part of that difference is the core's own, and alike in all of the element's crystals."]}, "run_times": {"this_property": ["HSE06 single point (4 atoms, 128 k-points): 7 s on 16 vCPUs (AMD EPYC).", "r²SCAN DFPT permittivity and Born charges with their ground state (4 atoms, 242 k-points, 1,024-point k-mesh for the density and further k-points of its own for the field's response): 52 s on 4 vCPUs (AMD EPYC).", "pydefect, image-charge correction: 2 s on 4 vCPUs (Intel Xeon).", "HSE06 ΔSCF core-level binding energy from a ground state and a spin-polarised core-hole run (64 atoms, 2×2×2 k-mesh): 15 min on 32 vCPUs (AMD EPYC).", "r²SCAN single point (4 atoms, 128 k-points): 4 s on 4 vCPUs (AMD EPYC).", "r²SCAN ΔSCF core-level binding energy from a ground state and a spin-polarised core-hole run (64 atoms, 2×2×2 k-mesh): 43 s on 16 vCPUs (AMD EPYC).", "Together these used 8.3 vCPU-hours."]}}